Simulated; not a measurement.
{"formula": "HfZrMoPd", "space_group": "F-43m", "property": "relaxed structure and formation energy", "method": {"name": "r²SCAN", "program": "dft", "known_error": "On alloys and other crystals with few anions or none in our tests, it missed measured formation enthalpies by 0.05 eV per atom and volumes by 1.5% on average. Its competing phases and elements may have used any of our builds. Put on one zero, their energies agreed within 0.13 meV per atom in nine of ten, but about one magnetic run in fifty ended in another state."}, "notes": ["A learned potential took the relaxation's first steps, and DFT finished it. No distortion of lower symmetry was looked for, except any that an order of spins or orbitals brings, so the crystal may be unstable against one.", "The values with spin–orbit coupling rest on a further run, with no atom moved. All the others leave it out.", "The hull is built from a list of measured and predicted phases of these elements, in the same method. Most of those were relaxed by a learned potential and then loosely by DFT, which in a few left the potential's cell as it was.", "In our tests the cohesive energies of 22 transition metals missed by 0.4 eV per atom on average, and a compound carries its elements' errors in proportion.", "The states at the Fermi level are averaged over about 0.1 eV.", "Our list of phases has no other structure of this formula, so none was compared."], "values": {"formation_energy_eV_per_atom": -0.375, "energy_above_hull_meV_per_atom": 56, "cohesive_energy_eV_per_atom": 5.82, "band_gap_eV": 0.0, "states_at_fermi_level_per_eV_per_atom": 0.42, "unenhanced_sommerfeld_coefficient_mJ_per_K2_per_mol_of_atoms": 0.98, "density_g_per_cm3": 10.84, "volume_Å3_per_atom": 18.08, "magnetic_order": "none", "formation_energy_with_spin_orbit_eV_per_atom": -0.377, "band_gap_with_spin_orbit_eV": 0.0, "states_at_fermi_level_with_spin_orbit_per_eV_per_atom": 0.42, "dimensions_of_bonding": 3, "is_polar": false, "nearest_neighbours_Å": {"Hf–Pd": 2.86, "Zr–Mo": 2.86}, "neighbours": {"Hf": "4 Pd at 2.86 Å, 4 Mo at 2.86 Å and 6 Zr at 3.31 Å", "Zr": "4 Mo at 2.86 Å, 4 Pd at 2.86 Å and 6 Hf at 3.31 Å", "Mo": "4 Zr at 2.86 Å, 4 Hf at 2.86 Å and 6 Pd at 3.31 Å", "Pd": "4 Hf at 2.86 Å, 4 Zr at 2.86 Å and 6 Mo at 3.31 Å"}, "lowest_mixture_of_other_formulas": [{"formula": "Hf2MoPd", "space_group": "P4/mmm", "share_of_atoms": 0.5, "formation_energy_eV_per_atom": -0.454, "structure_is_from": "OQMD"}, {"formula": "Zr2MoPd", "space_group": "P4/mmm", "share_of_atoms": 0.5, "formation_energy_eV_per_atom": -0.408, "structure_is_from": "OQMD"}], "energy_above_that_mixture_meV_per_atom": 56}, "structure": {"cell": {"a": 6.614}, "sites": [["Hf", "4a", 0, 0, 0], ["Zr", "4b", 0.5, 0.5, 0.5], ["Mo", "4c", 0.25, 0.25, 0.25], ["Pd", "4d", 0.75, 0.75, 0.75]], "relaxed_in": "r²SCAN", "before_relaxation": {"source": "a calculated one from the Alexandria database", "space_group": "F-43m", "cell": {"a": 6.646}, "sites": [["Hf", "4a", 0, 0, 0], ["Zr", "4b", 0.5, 0.5, 0.5], ["Mo", "4c", 0.25, 0.25, 0.25], ["Pd", "4d", 0.75, 0.75, 0.75]]}}, "notes_on_the_results": {"notes": ["The formation energy is relative to hcp Hf, ω-Zr (lower in r²SCAN than its usual form), bcc Mo and fcc Pd (ferromagnetic in r²SCAN, unlike the real metal; the moments lower that metal by about 10 meV per Pd atom).", "No lower state came from starting with parallel or opposed spins."]}, "run_times": {"relaxation_and_ground_state": ["The learned potential PET-MAD, first guess at the structure, which DFT may not use (4 atoms): 12 s on 4 vCPUs (AMD EPYC).", "r²SCAN single point, 8 runs: from 4 s (4 atoms, 432 k-points, spin-polarised, light settings) to 22 s (8 atoms, 216 k-points, spin-polarised, light settings) on 4 vCPUs, summing to 71 s.", "r²SCAN relaxation, 2 runs (4 atoms): 10 s (8×8×8 k-mesh, 4 steps) and 17 s (14×14×14 k-mesh, 3 steps) on 4 vCPUs (AMD EPYC).", "r²SCAN single point with band energies (4 atoms, 9×9×9 k-mesh, bands at 108 k-points): 16 s on 4 vCPUs (Intel Xeon).", "r²SCAN single point with density of states (4 atoms, 12×12×12 k-mesh): 16 s on 4 vCPUs (AMD EPYC).", "r²SCAN+SOC single point with density of states (4 atoms, 12×12×12 k-mesh): 12 s on 16 vCPUs (Intel Xeon).", "Together these used 13 vCPU-minutes."]}}